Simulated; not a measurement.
{"material": "Ag₃In on AlN(10-10)", "family": "contacts to nitride semiconductors", "design": {"semiconductor": "AlN", "face": "(10-10)", "contact": "Ag3In"}, "name": "Ag₃In on AlN(10-10)", "semiconductor": "AlN", "semiconductor_face": "(10-10)", "contact": "Ag3In", "contact_structure": "relaxed from COD 1510013", "contact_space_group": "Pm-3m", "spin": "none, so any magnetic order is left out", "terminating_element": null, "segregated_element": null, "method": "Periodic cells of alternating semiconductor and contact, each with two interfaces and its own orientation of the contact, which takes the strain. The learned potential PET-MAD chose each cell's endings and arrangement. Our DFT code then relaxed all but the semiconductor's middle in r²SCAN (PAW, 480 eV). A barrier joins r²SCAN's Fermi level to the bulk's HSE06 band edges through the electrostatic potential in that middle, with spin–orbit coupling in the valence edge. It and the interface energy are means of the cell's two interfaces. The interface energy is against the bulk semiconductor and the strained contact, whose strain energy is the learned potential's, at the chemical potentials given, which are in the middle of any range that is left free, and against the pure element for any added atoms. That with no reservoir has each cell at the potentials that favour it least, of those that the two crystals allow. A relaxation has settled once its forces are under 0.12 eV/Å and the next step promises under 0.03 eV, or once they are under 0.35 eV/Å and two steps have gained under 0.03 eV.", "check_against_measurements": {"summary": "This method failed its comparison with measurements on such contacts. Against published electron barriers of 13 contacts on GaN and AlN, it was 1.16 eV off (root mean square), though studies of n-type and p-type layers differ by more than that among themselves. Within one study, the difference between two contacts was 1.00 eV off, which is worse than the 0.42 eV of predicting none. AlGaN₂, BN, most compounds and interface energies are unchecked. That comparison came before the search was made to favour stoichiometric faces, and a rerun of most of its cases was still worse than predicting none. The calculated gaps of GaN and AlN are 3.15 and 5.61 eV, against a measured 3.43 (Liu et al., MRS Proceedings) and 6.02 (Physical Review B 82, 075208, 2010). So these values are this method's, and aren't known to be a real contact's.", "properties": {}}, "notes": ["with one cell, the barrier is that of the arrangement found, and another search could give a different one", "every interface is clean and at 0 K; the search lets the outer 3 to 4 Å of each crystal mix, which for a reactive metal can take up most or all of the contact, as that may be only 11 Å thick", "the search is short and can miss the lowest arrangement, and the barriers have no image lowering or band bending", "the k-mesh is shifted to leave out the zone's centre, so states at a band's very edge aren't sampled; a negative barrier means that the Fermi level lies in the band, and its size is rough", "VASP supplied the band edges' small steps from the k-mesh to the true extrema, and the spin–orbit shift", "in choosing the cells, any more or less N than a stoichiometric face has was priced at whichever end of the semiconductor's range of chemical potentials favours it least"], "electron_barrier_eV": 2.94, "hole_barrier_eV": 2.67, "hse06_band_gap_eV": 5.61, "interface_energy_J_per_m2": 1.84, "interface_energy_with_no_reservoir_J_per_m2": 1.85, "values_are": "means over the cells", "cells_without_a_result": 0, "barrier_standard_error_eV": 0.27, "barrier_standard_error_is": "from the 0.27 eV by which such a contact's cells usually scatter", "chemical_potentials_against_the_elements_eV": {"Al": -1.63, "N": -1.63, "Ag": -0.03, "In": -0.08}, "cells": [{"contact_face": "(111)", "contact_strains_percent": [4.9, -3.0], "area_angstrom2": 30.9, "formula": "Ag18Al36In6N36", "electron_barrier_eV": 2.94, "hole_barrier_eV": 2.67, "interface_energy_J_per_m2": 1.84, "k_mesh": [6, 6, 1], "largest_force_eV_per_angstrom": 0.115, "relaxation_settled": true, "thickest_mixed_layer_angstrom": 0.0, "contact_atoms": 24, "contact_atoms_over_3.6_angstrom_from_the_semiconductors": 16, "structure_from_the_learned_potential": {"lattice_angstrom": [[3.106, 4.974, 0.0], [-3.106, 4.974, 0.0], [1.563, -1.71, 38.998]], "species": ["In", "Ag", "Ag", "Ag", "Ag", "Ag", "Ag", "In", "Al", "Al", "N", "N", "N", "N", "Al", "Al", "Al", "Al", "N", "N", "N", "N", "Al", "Al", "Al", "N", "Al", "N", "Al", "N", "Al", "N", "Al", "N", "Al", "N", "Al", "N", "Al", "N", "Al", "N", "Al", "N", "Al", "N", "Al", "N", "Al", "N", "Al", "N", "Al", "N", "Al", "N", "Al", "N", "Al", "N", "Al", "N", "Al", "N", "Al", "Al", "N", "N", "N", "N", "Al", "Al", "Al", "Al", "N", "N", "N", "N", "Al", "Al", "In", "Ag", "Ag", "Ag", "Ag", "Ag", "Ag", "In", "Ag", "Ag", "Ag", "In", "Ag", "Ag", "Ag", "In"], "cartesian_positions_angstrom": [[-0.005, 9.72, -15.953], [-0.009, 4.755, -15.976], [1.54, 7.281, -15.832], [-1.557, 7.283, -15.831], [1.496, 5.372, -13.607], [-1.507, 5.373, -13.605], [-0.002, 7.855, -13.423], [-0.002, 2.817, -13.342], [-0.002, 4.978, -11.165], [-0.002, 9.903, -11.162], [-0.003, 3.116, -11.152], [-0.002, 8.074, -11.138], [1.556, 5.589, -10.334], [-1.561, 5.59, -10.333], [-1.549, 7.481, -10.322], [1.545, 7.481, -10.322], [1.553, 4.977, -8.502], [-1.555, 4.977, -8.501], [1.548, 3.084, -8.519], [-1.55, 3.084, -8.519], [-0.001, 5.576, -7.631], [-0.001, 0.6, -7.628], [-0.001, 7.476, -7.621], [-0.001, 2.5, -7.616], [0.0, 4.987, -5.823], [-0.0, 3.089, -5.831], [0.0, 0.012, -5.822], [-0.0, 8.061, -5.833], [-1.553, 2.501, -4.931], [1.553, 5.576, -4.931], [1.553, 2.501, -4.931], [-1.553, 5.576, -4.931], [1.553, 4.988, -3.138], [1.553, 3.089, -3.138], [-1.553, 4.988, -3.138], [-1.553, 3.089, -3.138], [0.0, 2.501, -2.242], [0.0, 0.602, -2.242], [0.0, 7.475, -2.242], [0.0, 5.576, -2.242], [0.0, 0.014, -0.448], [0.0, 8.062, -0.448], [0.0, 4.988, -0.448], [0.0, 3.089, -0.448], [1.553, 2.501, 0.448], [-1.553, 5.576, 0.448], [-1.553, 2.501, 0.448], [1.553, 5.576, 0.448], [-1.553, 4.988, 2.242], [-1.553, 3.089, 2.242], [1.553, 4.988, 2.242], [1.553, 3.089, 2.242], [0.0, 7.475, 3.138], [0.0, 5.576, 3.138], [0.0, 2.501, 3.138], [0.0, 0.602, 3.138], [0.0, 4.988, 4.931], [0.0, 3.089, 4.931], [0.0, 0.014, 4.931], [0.0, 8.062, 4.931], [-1.553, 2.501, 5.823], [1.553, 5.577, 5.831], [1.553, 2.5, 5.822], [-1.553, 5.576, 5.833], [1.554, 4.989, 7.616], [-1.552, 4.992, 7.622], [1.554, 3.089, 7.628], [-1.552, 3.092, 7.63], [0.005, 5.575, 8.52], [-0.004, 0.602, 8.52], [0.002, 7.467, 8.501], [0.002, 2.494, 8.501], [-0.005, 4.998, 10.323], [0.008, 9.972, 10.323], [-0.002, 8.08, 10.331], [0.006, 3.106, 10.332], [-1.552, 5.591, 11.142], [1.554, 5.61, 11.158], [-1.551, 7.421, 11.16], [1.554, 7.472, 11.169], [1.554, 5.238, 13.336], [-1.555, 5.248, 13.411], [0.027, 2.812, 13.609], [-0.034, 7.783, 13.61], [-0.011, 0.905, 15.816], [0.009, 5.88, 15.817], [1.55, 3.416, 15.985], [-1.552, 3.446, 15.944], [0.004, 9.109, 18.324], [1.552, 6.595, 18.256], [-0.004, 4.135, 18.326], [-1.551, 6.591, 18.268], [-0.001, 2.337, 20.667], [-1.554, 4.852, 20.739], [0.003, 7.31, 20.668], [1.556, 4.85, 20.724]]}, "structure_relaxed_in_r2scan": {"lattice_angstrom": [[3.106, 4.974, 0.0], [-3.106, 4.974, 0.0], [1.557, -1.864, 38.948]], "species": ["In", "Ag", "Ag", "Ag", "Ag", "Ag", "Ag", "In", "Al", "Al", "N", "N", "N", "N", "Al", "Al", "Al", "Al", "N", "N", "N", "N", "Al", "Al", "Al", "N", "Al", "N", "Al", "N", "Al", "N", "Al", "N", "Al", "N", "Al", "N", "Al", "N", "Al", "N", "Al", "N", "Al", "N", "Al", "N", "Al", "N", "Al", "N", "Al", "N", "Al", "N", "Al", "N", "Al", "N", "Al", "N", "Al", "N", "Al", "Al", "N", "N", "N", "N", "Al", "Al", "Al", "Al", "N", "N", "N", "N", "Al", "Al", "In", "Ag", "Ag", "Ag", "Ag", "Ag", "Ag", "In", "Ag", "Ag", "Ag", "In", "Ag", "Ag", "Ag", "In"], "cartesian_positions_angstrom": [[-0.003, 9.761, -15.986], [-0.004, 4.763, -16.054], [1.529, 7.319, -15.799], [-1.536, 7.319, -15.799], [1.478, 5.261, -13.646], [-1.485, 5.261, -13.646], [-0.003, 7.757, -13.39], [-0.003, 2.688, -13.319], [-0.001, 4.986, -11.187], [-0.001, 9.922, -11.164], [-0.001, 3.124, -11.143], [-0.001, 8.097, -11.124], [1.553, 5.598, -10.326], [-1.555, 5.598, -10.326], [-1.548, 7.49, -10.322], [1.545, 7.49, -10.322], [1.552, 4.984, -8.512], [-1.553, 4.984, -8.512], [1.549, 3.091, -8.512], [-1.551, 3.091, -8.512], [-0.001, 5.579, -7.628], [-0.001, 0.603, -7.628], [-0.001, 7.48, -7.623], [-0.001, 2.503, -7.62], [-0.0, 4.988, -5.826], [-0.0, 3.09, -5.828], [-0.0, 0.013, -5.826], [-0.0, 8.062, -5.83], [-1.553, 2.501, -4.931], [1.553, 5.576, -4.931], [1.553, 2.501, -4.931], [-1.553, 5.576, -4.931], [1.553, 4.988, -3.138], [1.553, 3.089, -3.138], [-1.553, 4.988, -3.138], [-1.553, 3.089, -3.138], [0.0, 2.501, -2.242], [0.0, 0.602, -2.242], [0.0, 7.475, -2.242], [0.0, 5.576, -2.242], [0.0, 0.014, -0.448], [0.0, 8.062, -0.448], [0.0, 4.988, -0.448], [0.0, 3.089, -0.448], [1.553, 2.501, 0.448], [-1.553, 5.576, 0.448], [-1.553, 2.501, 0.448], [1.553, 5.576, 0.448], [-1.553, 4.988, 2.242], [-1.553, 3.089, 2.242], [1.553, 4.988, 2.242], [1.553, 3.089, 2.242], [0.0, 7.475, 3.138], [0.0, 5.576, 3.138], [0.0, 2.501, 3.138], [0.0, 0.602, 3.138], [0.0, 4.988, 4.931], [0.0, 3.089, 4.931], [0.0, 0.014, 4.931], [0.0, 8.062, 4.931], [-1.553, 2.502, 5.828], [1.553, 5.578, 5.828], [1.553, 2.501, 5.826], [-1.553, 5.576, 5.83], [1.553, 4.994, 7.62], [-1.553, 4.996, 7.625], [1.553, 3.093, 7.627], [-1.553, 3.095, 7.63], [0.004, 5.582, 8.514], [-0.004, 0.609, 8.514], [-0.001, 7.475, 8.512], [0.001, 2.501, 8.512], [-0.003, 5.011, 10.325], [0.003, 9.984, 10.325], [-0.007, 8.092, 10.326], [0.007, 3.119, 10.326], [-1.553, 5.604, 11.126], [1.553, 5.633, 11.148], [-1.553, 7.433, 11.176], [1.553, 7.492, 11.177], [1.553, 5.291, 13.338], [-1.553, 5.274, 13.406], [0.044, 2.847, 13.625], [-0.045, 7.82, 13.625], [0.01, 0.898, 15.802], [-0.01, 5.872, 15.802], [1.553, 3.435, 16.035], [-1.553, 3.429, 15.962], [0.018, 9.093, 18.336], [1.553, 6.535, 18.204], [-0.017, 4.12, 18.336], [-1.553, 6.563, 18.229], [-0.019, 2.276, 20.588], [-1.552, 4.829, 20.745], [0.02, 7.25, 20.588], [1.554, 4.799, 20.719]]}}], "run_times": ["structure search with the learned potential PET-MAD (96 atoms): 367 s on 16 vCPUs (AMD EPYC).", "r²SCAN relaxation in our DFT code (96 atoms): 261 s on 16 vCPUs (Intel Xeon).", "r²SCAN single point in our DFT code (96 atoms): 157 s on 16 vCPUs (AMD EPYC)."]}